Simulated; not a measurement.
{"formula": "C12H8N4S4Zn", "space_group": "C2/c", "property": "surface energy and band edges", "of": {"face": "(1 1 0)", "termination": "H, with S (out of CS) at 0.22 Å, S at 0.87 Å, C (out of CS) at 0.97 Å, S at 1.14 Å and C at 1.38 Å beneath it as cut"}, "method": {"name": "r²SCAN+rVV10 on a slab, with HSE06 for the band edges that are marked so", "program": "dft", "known_error": "In our tests on ten faces, ionisation energies were on average 0.4 eV off in HSE06 and 0.8 in r²SCAN, and up to 1.1 and 1.7 too low (MgO), and seven faces' affinities 0.3 and 0.4 eV off on average, and up to 0.9 and 1.2; the surface energy is untested."}, "notes": ["Layers, chains or molecules can stay where the learned potential left them, with forces under the limit, so the outer atoms' moves are unsure.", "The cut isn't flat, but goes round some atoms.", "The cut breaks no bond between nearest neighbours.", "The slab is bare and stoichiometric. A learned potential (PET-OMat) chose its cut and starting positions, from which r²SCAN+rVV10 relaxed it, with its middle held. A reconstruction may have been missed.", "The remaining notes are on the crystal's structure and ground state.", "The gap in r²SCAN+rVV10 is typically 20 to 30% too narrow, by our tests."], "structure": {"cell": {"a": 15.561, "b": 9.436, "c": 10.971, "beta": 101.77}, "sites": [["Zn", "4e", 0, 0.049, 0.25], ["C", "8f", 0.0349, 0.2836, 0.9348], ["C", "8f", 0.0406, 0.3653, 0.5984], ["C", "8f", 0.0404, 0.1886, 0.0316], ["C", "8f", 0.0969, 0.2504, 0.4371], ["C", "8f", 0.1082, 0.3479, 0.5329], ["C", "8f", 0.1716, 0.1146, 0.7711], ["N", "8f", 0.0236, 0.172, 0.4042], ["N", "8f", 0.1077, 0.0447, 0.7426], ["H", "8f", 0.0895, 0.2942, 0.8882], ["H", "8f", 0.0981, 0.1226, 0.0603], ["H", "8f", 0.1473, 0.2348, 0.3829], ["H", "8f", 0.1681, 0.4096, 0.5558], ["S", "8f", 0.0572, 0.4925, 0.7186], ["S", "8f", 0.2431, 0.2873, 0.1901]], "relaxed_in": "r²SCAN+rVV10", "starting_structure": "a measured one from the Crystallography Open Database", "slab": {"atoms": 174, "thickness_A": 24.1, "surface_cell": {"a": 9.1, "b": 10.97, "gamma": 100.0}}}, "values": {"surface_energy_J_per_m2": 0.12, "ionisation_energy_eV": 5.77, "electron_affinity_eV": 2.81, "ionisation_energy_hse06_eV": 6.22, "electron_affinity_hse06_eV": 2.46, "gap_at_face_eV": 2.96, "tensile_surface_stress_averaged_over_directions_N_per_m": 0.1, "outer_atoms_move_out_from_slab_middle_A": {"H": -0.15}}, "ground_state": {"method": "r²SCAN+rVV10", "program": "dft", "energy_above_hull_meV_per_atom": 239, "magnetic_order": "none"}, "notes_on_the_results": {"notes": ["The remaining notes are on the crystal's structure and ground state.", "Its volume ends 7% smaller than in the measured structure from which it began. The calculation leaves out thermal and zero-point expansion."]}, "run_times": {"this_property": ["The learned potential PET-OMat, first guess at the structure, which DFT may not use (58 atoms): 41 s on 4 vCPUs (AMD EPYC).", "The learned potential PET-OMat, screening and relaxations of candidate slabs, 5 runs: from 9 s (at most 128 atoms) to 22 min (at most 200 atoms, 6 faces) on 16 vCPUs, summing to 56 min.", "r²SCAN+rVV10 relaxation in a fixed cell, 6 runs (4 k-points, cell with vacuum): from 59 s (116 atoms, 8 steps) to 7.6 min (174 atoms, 19 steps) on 16 vCPUs (Intel Xeon), summing to 22 min.", "r²SCAN+rVV10 single point, 12 runs: from 18 s (58 atoms, 24 k-points) to 3.9 min (290 atoms, 4 k-points, cell with vacuum) on 16 vCPUs (Intel Xeon), summing to 11 min.", "r²SCAN+rVV10 single point with band energies, 5 runs: from 10 s (58 atoms, 15 k-points, bands at 1 k-point) to 4.2 min (290 atoms, 4 k-points, bands at 14 k-points, cell with vacuum) on 16 vCPUs, summing to 9.0 min.", "HSE06 single point with band energies (58 atoms, 18 k-points, bands at 4 k-points): 51 s on 32 vCPUs (Intel Xeon).", "HSE06 single point, 3 runs (cell with vacuum): from 2.9 min (116 atoms, 4 k-points) to 5.4 min (174 atoms, 2 k-points) on 16 vCPUs (Intel Xeon), summing to 12 min.", "Together these used 30 vCPU-hours.", "These runs were for 3 cuts of its faces together."]}}